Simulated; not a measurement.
{"formula": "TiRhIr2", "space_group": "P4/mmm", "property": "Mössbauer parameters", "of": {"nucleus": "193Ir"}, "method": {"name": "r²SCAN", "program": "dft", "known_error": "These runs use's own PAW data, which differ from the ground state's."}, "notes": ["Spin–orbit coupling is left out, which can move the gradients at and beside Ir. In our tests it moved some heavy elements' by next to nothing, and Bi's in Bi₂Se₃ by over half."], "values": {"sites": {"Ir": {"isomer_shift_mm_per_s": 0.96, "quadrupole_splitting_mm_per_s": -0.87, "Vzz_1e21_V_per_m2": -5.33, "asymmetry": 0.63, "Vzz_axis": "at right angles to c"}}}, "structure": {"cell": {"a": 3.84, "c": 3.842}, "sites": [["Ti", "1a", 0, 0, 0], ["Rh", "1c", 0.5, 0.5, 0], ["Ir", "2e", 0, 0.5, 0.5]], "relaxed_in": "r²SCAN", "starting_structure": "a calculated one from the Open Quantum Materials Database"}, "ground_state": {"method": "r²SCAN", "program": "dft", "energy_above_hull_meV_per_atom": 0, "magnetic_order": "none"}, "notes_on_the_results": {"notes": ["The parameters are for atoms at rest. Velocities are for the γ ray of 73 keV. The splitting has the sign of eQVzz, for the ground level's tabulated quadrupole moment Q of +751 mb (Stone, IAEA, INDC(NDS)-0833, 2021).", "By Löwdin's projections in the DFT code, Ir's d orbitals hold 7.92 electrons, and dxy + dx²−y² − (dxz + dyz)/2 − dz² is +0.07, with z along the axis of Vzz. These counts move charge from anions to cations, so they compare only between sites with like neighbours, and to about 0.03 electron. A positive imbalance makes Vzz more positive, but uneven p orbitals, which aren't counted, often outweigh it.", "The isomer shift is against Ir metal, from the density at the nucleus by a straight line that is fitted to the measured shifts of 7 sites. So few sites make the known error itself unsure, and five of them are complex ions, which we calculated in salts of our own choice."]}, "run_times": {"this_property": ["r²SCAN single point with electric field gradients (4 atoms, 17,640 k-points): 48 s on 4 vCPUs (Intel Xeon).", "r²SCAN single point with electric field gradients on a coarser k-mesh as a check (4 atoms, 6,750 k-points): 38 s on 4 vCPUs (Intel Xeon).", "r²SCAN single point (4 atoms, 3,456 k-points): 23 s on 4 vCPUs (AMD EPYC).", "Together these used 7.3 vCPU-minutes."]}}